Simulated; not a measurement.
{"formula": "PbAsF5", "space_group": "P1", "property": "refractive index and optical absorption", "method": {"name": "r²SCAN by independent particles, moved to HSE06's gap, without excitons, local fields, phonons or spin–orbit coupling", "program": "dft", "known_error": "In our tests on 54 crystals with direct gaps over 1.2 eV, it missed the refractive index measured below the gap by 3% on average, while Abbe numbers were about a quarter too high, and absorption near the edge was often only half the measured."}, "notes": ["If p, d or f levels of Pb form a band edge, spin–orbit coupling mixes them, which can brighten a weak or forbidden transition, though not one that parity forbids, and can shrink the spread between polarisations.", "The onsets share the error of HSE06's gap. In our tests on ten halides of Tl or Pb, HSE06 without spin–orbit coupling missed the measured gap by 0.3 eV on average, either way.", "In our tests on five halides of Tl or Pb, HSE06's gap with the coupling was 0.4 to 1.0 eV narrower than the measured one.", "Coordinates of k are in the reciprocal axes of the conventional cell.", "The remaining notes are on the crystal's structure and ground state.", "Without spin–orbit coupling, the gap in r²SCAN of a halide of Tl or Pb is typically about 10% too narrow.", "With spin–orbit coupling a gap in r²SCAN is usually too narrow, so it needn't be nearer the real one than the gap without."], "caution": "Some of these results are doubtful; see the notes after them.", "structure": {"cell": {"a": 3.997, "b": 4.444, "c": 6.823, "alpha": 96.01, "beta": 99.66, "gamma": 116.56}, "sites": [["Pb", "1a", 0, 0, 0], ["As", "1a", 0.6991, 0.2413, 0.5152], ["F", "1a", 0.2148, 0.9564, 0.3934], ["F", "1a", 0.3049, 0.6024, 0.9893], ["F", "1a", 0.5214, 0.1412, 0.7635], ["F", "1a", 0.6111, 0.5949, 0.5507], ["F", "1a", 0.7227, 0.2899, 0.234]], "relaxed_in": "r²SCAN", "starting_structure": "a calculated one from the Alexandria database"}, "values": {"refractive_index_at_long_wavelengths": 1.73, "electronic_permittivity": 2.99, "refractive_index_at_589_nm": 1.76, "refractive_index_at_589_nm_by_polarisation": {"at 29° from a": 1.72, "at 27° from b": 1.75, "at 26° from c": 1.8}, "birefringence_at_long_wavelengths": 0.07, "birefringence_at_589_nm": 0.077, "abbe_number": 40, "onset_of_direct_absorption_at_1_per_μm_eV": 5.98, "onset_above_band_gap_eV": 0.27, "onset_of_direct_absorption_at_10_per_μm_eV": 6.53, "direct_absorption_at_589_nm_per_μm": 0, "efficiency_of_an_ideal_solar_cell_0.5_μm_thick_by_direct_absorption_percent": 0.0}, "ground_state": {"method": "r²SCAN", "program": "dft", "energy_above_hull_meV_per_atom": 43, "magnetic_order": "none"}, "notes_on_the_results": {"notes": ["Every transition is moved up by 0.97 eV, which makes the least direct gap 5.94 eV, as in HSE06. The band gap in HSE06 is 5.71 eV, and without phonons nothing is absorbed between the two.", "The transition across r²SCAN's least direct gap, at a point near k = (0, −0.51, 0.38), is weak: its Kane energy 2|p|²/m is 0.23 eV, as a mean over polarisations. The first transition at that point whose mean Kane energy is 1 eV or more lies 0.57 eV higher.", "Some polarisation reaches 1 per μm at 5.94 eV, and at 6.44 eV all of them do, a spread of 0.50 eV. The first polarisation lies at 22° from c and the last at 18° from a, 68° apart.", "Up to 13 eV, the mean ε₂, smoothed by 0.1 eV, has peaks of 4.1 at 7.0 eV and 3.9 at 9.9 eV.", "Spin–orbit coupling, which is left out, narrows the least direct gap by 0.43 eV, and may move the onsets by as much."]}, "run_times": {"this_property": ["HSE06 single point with band energies (7 atoms, 60 k-points, bands at 8 k-points): 23 s on 16 vCPUs (Intel Xeon).", "r²SCAN single point with independent-particle optics (7 atoms, 168 k-points, 55 bands, k·p interpolation between the k-points): 36 s on 4 vCPUs (Intel Xeon).", "r²SCAN single point with independent-particle optics (7 atoms, 168 k-points, 1 k-point for the optics, 15 empty bands): 22 s on 4 vCPUs (Intel Xeon).", "Together these used 10 vCPU-minutes."]}}